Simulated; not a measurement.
{"formula": "NaSrFeF6", "space_group": "P2_12_12_1", "property": "electric field gradients and quadrupole couplings", "method": {"name": "r²SCAN+U (U = 2.5 eV on Fe)", "program": "dft", "known_error": "In our tests on 74 crystals, none a known magnet or with a U, 83 quadrupole couplings lay typically 10% from the measured ones, but small ones can be far off, and in four salts with nearly degenerate d orbitals Fe's Mössbauer splittings were mostly 1.6 to 3 times too large."}, "notes": ["The gradients are for atoms at rest. Vzz is the tensor's principal value of largest size. A coupling is the size of eQVzz/h, for the isotope's tabulated quadrupole moment Q (Stone, IAEA, INDC(NDS)-0833, 2021). A site's number counts its element's sites in the structure's order.", "The gradients are those of the magnetic state, whose order, uneven filling of the orbitals or slight distortion can give a site a gradient or an asymmetry that the structure's symmetry forbids. Where it makes a site's atoms differ, the largest is given. An NQR line leaves out the hyperfine field of that order, which would split it.", "The remaining notes are on the crystal's structure and ground state.", "In our tests on five chlorides and bromides, the gap in r²SCAN with a U was up to 1.5 eV too narrow. We have tested no fluoride, whose gap may be several eV too narrow.", "r²SCAN+U can choose the wrong magnetic order, or give one to a crystal that really has none."], "caution": "The crystal's structure or ground state is in some doubt; see the notes after the results.", "structure": {"cell": {"a": 5.409, "b": 9.281, "c": 10.318}, "sites": [["Na", "4a", 0.0429, 0.1475, 0.0865], ["Sr", "4a", 0.005, 0.6863, 0.8206], ["Fe", "4a", 0.0424, 0.5016, 0.1249], ["F", "4a", 0.1415, 0.995, 0.5349], ["F", "4a", 0.1474, 0.8378, 0.3146], ["F", "4a", 0.2055, 0.1218, 0.2946], ["F", "4a", 0.2055, 0.6449, 0.5865], ["F", "4a", 0.2226, 0.6602, 0.0433], ["F", "4a", 0.2319, 0.5283, 0.2833]], "relaxed_in": "r²SCAN+U (U = 2.5 eV on Fe)", "starting_structure": "a measured one from the Crystallography Open Database"}, "values": {"sites": {"Na": {"Vzz_1e21_V_per_m2": 0.68, "asymmetry": 0.44, "Vzz_axis": "at 80° to its shortest bond (to F)", "isotope": "23Na", "quadrupole_coupling_size_MHz": 1.72, "highest_NQR_line_MHz": 0.888}, "Sr": {"Vzz_1e21_V_per_m2": -2.36, "asymmetry": 0.41, "isotope": "87Sr", "quadrupole_coupling_size_MHz": 17.4, "highest_NQR_line_MHz": 2.86}, "Fe": {"Vzz_1e21_V_per_m2": -1.31, "asymmetry": 0.63}, "F1": {"Vzz_1e21_V_per_m2": 6.09, "asymmetry": 0.21}, "F2": {"Vzz_1e21_V_per_m2": 6.1, "asymmetry": 0.23}, "F3": {"Vzz_1e21_V_per_m2": 6.53, "asymmetry": 0.15}, "F4": {"Vzz_1e21_V_per_m2": 5.73, "asymmetry": 0.23}, "F5": {"Vzz_1e21_V_per_m2": 5.53, "asymmetry": 0.35}, "F6": {"Vzz_1e21_V_per_m2": 5.19, "asymmetry": 0.21}}}, "ground_state": {"method": "r²SCAN+U", "program": "dft", "energy_above_hull_meV_per_atom": 1, "magnetic_order": "ferromagnetic", "kind_of_order_is_decided_in_this_method": false}, "notes_on_the_results": {"notes": ["The remaining notes are on the crystal's structure and ground state.", "The magnetic order is undecided, since the lowest states are too close to rank with confidence.", "The gap depends on the order: in r²SCAN+U and on the same k-points, another state, with opposed spins and no net moment, has a gap that is 0.06 eV wider."]}, "run_times": {"this_property": ["r²SCAN+U single point with electric field gradients (36 atoms, 72 k-points, spin-polarised): 75 s on 16 vCPUs (AMD EPYC)."]}}